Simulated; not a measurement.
{"fragment": "HCO", "formula": "CHO", "covered_by": "cod*, 2 in the cell, or 1.3 a nm²", "abbreviations": {"cod": "1,5-cyclooctadiene, C8H12"}, "face": "Ru(0001)", "about": "Part of a network of reactions for the thermal atomic layer deposition of Ru on itself. The slab was cut from the crystal at rev-vdW-DF2's lattice (a = 2.711, c = 4.276 Å), and is 6.4 Å thick, with its lowest 50% of atoms held. In rev-vdW-DF2's tests of this slab with Cl, CO and an adatom, a finer k-mesh than the energies' moved an energy of adsorption by up to 0.01 eV (0.5%), a wider cell (where the site was the same) by 0.01 eV (0.6%), and more held layers by 0.07 eV (3.3%), where the percentages are of those energies' mean size.", "method": "Plane-wave PAW DFT in our DFT code. rev-vdW-DF2 made the structures and vibrations, from starts that learned potentials proposed, and r²SCAN+rVV10, optB88-vdW and RPBE are single points on those structures. optB88-vdW is close kin to rev-vdW-DF2, so their agreement shows little. RPBE has no dispersion, so it binds large fragments too weakly, to the slab and to each other. A star marks what is adsorbed. Energies are electronic, with no zero-point energy unless they say so. PET-MAD ran with D3 dispersion. The slab is Ru100, with its lowest 50 atoms held, in a cell of 1.59 nm² by 25 Å, with a dipole correction. Its k-mesh is 2×2 shifted for structures and 3×3 shifted for energies, which are extrapolated from a Gaussian smearing of 0.2 eV. Each energy had a search for lower electronic states. rev-vdW-DF2's also tested for a magnet, and the other methods have spin only where it found one. In a bond or a structure the slab's atoms are marked (s) and the layer's (l), and z is from the slab's highest atom under the layer alone. Atoms count as bonded within 1.22 times the sum of their covalent radii plus 0.1 Å, and hollows of different stacking aren't told apart. Wavenumbers are with the slab held still, so by the reduced mass the stretch of a bond to one of its atoms is too low, by up to about half where that atom is much the lighter. The layer is held still too, so the stretch of a heavy atom's bond to one of its light atoms can be several times too low. The layer's copies are spectators, and whatever the equation names is added to them. Every structure has that same count, which stay whole on the slab but are arranged anew, and its energy is taken against the layer alone, as its own search arranged it, which needn't be the lowest way. What is added can squeeze the spectators into the rest of a small cell, which can cost more than on a wide face at this coverage. Only a metal atom that is added, bare or in a complex, may bond to spectators, and not if one of its ligands is their like. Any other bond to one counts as another species, and so as another step. Whether such a layer would form, or last at a process's temperature, isn't tested here.", "the_layer_alone_in_rev-vdW-DF2": {"copies_by_their_bonds": {"C to 2 Ru (×4); H to 1 Ru (×4)": 1, "C to 1 Ru (×4); H to 1 Ru (×2)": 1}}, "known_errors": ["Against 9 binding energies of H, O and small molecules on Ru, Rh and Ir, derived from measurements, the mean absolute error was 0.33 eV (29% of the mean size) in rev-vdW-DF2, 0.49 (43%) in r²SCAN+rVV10, 0.33 (29%) in optB88-vdW and 0.29 (25%) in RPBE. In rev-vdW-DF2, all of them were too strong. RPBE's error is mostly that of NH₃ and two alkanes, which it binds too weakly or not at all. In rev-vdW-DF2, 7 differences between them of over 0.2 eV (0.61 on average) were 25% off, and 100% had the right sign. So rev-vdW-DF2 missed our pass mark (0.2 eV and 25%, with differences under 50% off and 85% right in sign). Trends between faces are barely tested. No measured case had a halogen, a precursor or a large ligand, or was on Mo or a compound.", "That check is of clean faces. Among spectators only two values were checked, water's binding among O on Ru and CO's barrier to burning among O on Rh (with 0.44 of a layer, against the measured 0.5), and the mean absolute error was 0.18 eV (20% of the mean size) in rev-vdW-DF2, 0.33 (37%) in r²SCAN+rVV10, 0.18 (21%) in optB88-vdW and 0.27 (30%) in RPBE. These are too few for a pass.", "A lower arrangement may exist. A fragment that is no step's reactant has seldom had such a start.", "Of 161 random states and tops on covered faces, a search twice as long from another seed found one lower by over 0.1 eV for 29 (18%), by 1.12 eV at most, and only a higher one for 25. It found one for 1 of the 2 that had none.", "In 14 random cases with no spin in the narrower cells, VASP's r²SCAN+rVV10 gave the saddles' heights over their two ends within 0.008 eV of this program's on average (1.0% of their mean size), and 0.04 eV at worst."], "search": "The learned potential PET-MAD relaxed 73 starts, and then 32 changes to the lowest. Some were set aside, as it broke up (8 starts); it bonded to a spectator (1 start); a spectator broke up (1 start). Another learned potential relaxed the lowest again. DFT relaxed 4 of the proposed structures.", "reaction": "CH4(g) + H2O(g) → HCO* + 2.5 H2(g)", "its_energy_eV": {"covered": {"rev-vdW-DF2": 1.13, "r²SCAN+rVV10": 1.26, "optB88-vdW": 1.09, "RPBE": 1.93, "range": "0.84 eV, 62% of their mean size (0.17 eV without RPBE)", "signs": "agree"}, "clean": {"rev-vdW-DF2": 1.14, "r²SCAN+rVV10": 1.23, "optB88-vdW": 1.13, "RPBE": 1.88}}, "rise_from_the_clean_face_eV": {"rev-vdW-DF2": -0.01, "r²SCAN+rVV10": 0.03, "optB88-vdW": -0.04, "RPBE": 0.05, "range": "0.09 eV, of values near zero (0.07 eV without RPBE)", "signs": "differ, but only by RPBE's"}, "in_rev-vdW-DF2": {"bonded": "C to 2 Ru; O to 1 Ru", "bonded_on_the_clean_face": "C to 2 Ru; O to 2 Ru", "bonds_to_the_slab_Å": {"C1–Ru(s)": [2.1, 2.14], "O3–Ru(s)": [2.06]}, "own_bonds_Å": {"C1–H2": 1.11, "C1–O3": 1.33}, "bader_charge_e": -0.66, "bader_charges_e": {"C1": 0.32, "H2": 0.04, "O3": -1.01}, "work_function_eV": {"the_layer_alone": 3.68, "with_it": 3.69}, "wavenumbers_cm-1": "167 200 239 366 468 580 1104 1171 2845", "to_the_nearest_spectators_Å": ["O3–H(l) 2.52", "H2–H(l) 3.10"], "structure_Å": "C1 0.00 0.00 1.14; H2 0.59 0.37 2.01; O3 -1.16 -0.55 1.48; Ru(s) 1.05 -0.94 -0.41; Ru(s) -0.34 1.42 -0.41; Ru(s) -1.78 -0.95 -0.45; H(l) -0.14 -2.86 1.31; H(l) 3.64 -0.18 2.10"}, "notes": ["Some of the clean face's values are from a cell of another width."], "doubts": ["Some of these results are doubtful; see the notes after them."], "notes_on_the_results": {"doubts": ["In rev-vdW-DF2 2 of 5 starts of HCO* on the clean face didn't stay as they were. The lowest of those became CO* + H*, 1.00 eV below the given state, which may be short-lived."]}, "run_times": ["a search for a fragment's layers with the learned potential PET-MAD (260 atoms): 7,534 s on 16 vCPUs (AMD EPYC).", "anneals by molecular dynamics, and relaxations with a learned potential, and not DFT (140 atoms): 61 s on one shared H100.", "relaxations with a learned potential, and not DFT, 2 runs (140 to 143 atoms): 1 to 2 s each on one shared H100.", "rev-vdW-DF2 relaxation of a slab in our DFT code, 9 runs (140 to 143 atoms): 219 to 672 s each on 16 vCPUs (AMD EPYC, Intel Xeon).", "rev-vdW-DF2 single point on a slab in our DFT code, with a search for lower electronic states, 4 runs (140 to 143 atoms): 154 to 1,941 s each on 16 vCPUs (AMD EPYC, Intel Xeon).", "a search for a fragment's poses with the learned potential PET-MAD (103 atoms): 257 s on 16 vCPUs (AMD EPYC).", "a search for a fragment's poses among spectators with the learned potential PET-MAD (143 atoms): 583 s on 16 vCPUs (Intel Xeon).", "r²SCAN+rVV10 single point on a slab in our DFT code, with a search for lower electronic states, 2 runs (140 to 143 atoms): 404 to 619 s each on 16 vCPUs (AMD EPYC, Intel Xeon).", "optB88-vdW single point on a slab in our DFT code, with a search for lower electronic states, 2 runs (140 to 143 atoms): 125 to 165 s each on 16 vCPUs (AMD EPYC).", "RPBE single point on a slab in our DFT code, with a search for lower electronic states, 2 runs (140 to 143 atoms): 106 to 175 s each on 16 vCPUs (AMD EPYC, Intel Xeon).", "rev-vdW-DF2 force constants of an adsorbate by finite differences in our DFT code (143 atoms): 978 s on 16 vCPUs (Intel Xeon)."]}